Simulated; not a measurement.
{"formula": "RhZn2Ga", "space_group": "P6_3/mmc", "property": "electric field gradients and quadrupole couplings", "method": {"name": "r²SCAN", "program": "dft", "known_error": "In our tests on 74 crystals, 83 quadrupole couplings of various elements lay typically 10% from the measured ones, and within 25% four times in five, though small ones can be far off."}, "notes": ["The gradients are for atoms at rest. Vzz is the tensor's principal value of largest size. A coupling is the size of eQVzz/h, for the isotope's tabulated quadrupole moment Q (Stone, IAEA, INDC(NDS)-0833, 2021)."], "caution": "Some of these results are doubtful; see the notes after them.", "structure": {"cell": {"a": 4.183, "c": 7.978}, "sites": [["Rh", "2c", "1/3", "2/3", 0.25], ["Zn", "4f", "1/3", "2/3", 0.5748], ["Ga", "2b", 0, 0, 0.25]], "relaxed_in": "r²SCAN", "starting_structure": "a calculated one from the Alexandria database"}, "values": {"sites": {"Rh": {"Vzz_1e21_V_per_m2": -7.29, "asymmetry": 0.0}, "Zn": {"Vzz_1e21_V_per_m2": -3.35, "asymmetry": 0.0, "isotope": "67Zn", "quadrupole_coupling_size_MHz": 9.88, "highest_NQR_line_MHz": 2.96}, "Ga": {"Vzz_1e21_V_per_m2": 15.4, "asymmetry": 0.0, "Vzz_axis": "along c", "isotope": "69Ga", "quadrupole_coupling_size_MHz": 63.8, "highest_NQR_line_MHz": 31.9}}}, "ground_state": {"method": "r²SCAN", "program": "dft", "energy_above_hull_meV_per_atom": 55, "magnetic_order": "none"}, "notes_on_the_results": {"notes": ["By Löwdin's projections, Ga's p orbital along the axis of Vzz holds 0.74 electrons, and the two across it 0.97 each on average. These counts move charge from anions to cations, so they compare only between sites with like neighbours, and to about 0.03 electron. In our tests such counts followed large changes of a gradient, but not always those of about 10%.", "At Rh and Zn, a coarser mesh of k-points may change the gradient by up to a quarter, or by 0.04 × 10²¹ V/m² where it is small."]}, "run_times": {"this_property": ["r²SCAN single point with electric field gradients (8 atoms, 4,400 k-points): 12 s on 16 vCPUs (AMD EPYC).", "r²SCAN single point with electric field gradients (8 atoms, 1,800 k-points): 35 s on 4 vCPUs (Intel Xeon).", "r²SCAN single point (8 atoms, 1,008 k-points): 34 s on 4 vCPUs (Intel Xeon).", "Together these used 7.8 vCPU-minutes."]}}